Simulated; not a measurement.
{"material": "amorphous Ti₆₂Ta₂₆Al₆Zr₆ oxide", "family": "amorphous high-κ oxides", "design": {"base": "Ti", "second": "Ta", "second_percent": 26, "third": "Al", "third_percent": 6, "fourth": "Zr", "fourth_percent": 6, "nitrogen": 0}, "nominal_atomic_percent": {"Al": 1.94, "O": 67.74, "Ta": 8.39, "Ti": 20.0, "Zr": 1.94}, "method": "One cell of this glass, which learned potentials quenched from the melt and DFT then relaxed. One cell's values scatter about the glass's. Springs kept the hot anions from pairing. So fast a quench leaves more disorder than a real glass has, and the composition may really crystallise or unmix. VASP then calculated the cells in r²SCAN+rVV10 at one k-point, without spin. A cell counts as relaxed if no force is over 0.15 eV/Å. A learned potential proposes how the ions follow a strain or a field, and directions in which it slides are pinned. That can leave one cell's modulus a fifth too high. The moduli are Voigt's averages, an upper bound. Neighbours are counted within 1.32 times the cation's usual distance to its three nearest anions, and their means are over the cations. The mean bond length averages each kind of bond's median. The formation energy is from the elements' crystals and molecules, whose runs had their own cutoff and k-meshes, with no correction. The electrons' responses are plain r²SCAN's. The spectrum is of independent electrons on a finer mesh, with the empty bands raised by HSE06's shift. Tauc's line is fitted where α is 30,000 to 200,000 per cm, and no gap is given where it ends well below the cells' lowest transitions. The index is at 633 nm, from ε∞ in a finite field, with that spectrum's dispersion.", "check_against_measurements": {"summary": "Against measurements on dense films and bulk glasses of oxides and oxynitrides, this method's mean error, and its root-mean-square error in a change, were: density 1% low and 5% (45 cases); Young's modulus 18% low and 21% (29 cases); index 1% high and 3% (34 cases); dielectric constant κ 3% low and 37% (76 cases); Tauc gap 13% low and 23% (31 cases, and 1 with no value). Over amorphous materials of all sorts, they were 1% high and 2% for 50 bond lengths, and 1% high and 13% for 53 coordination numbers. No formation energy or thermal conductivity was compared.", "properties": {"density": {"bar": "met", "least_change_taken_as_resolved": "12%"}, "Young's modulus": {"bar": "missed, with an error in a change of 21% (23% among films), against a bar of 11% and 64% for predicting no change", "least_change_taken_as_resolved": "26%"}, "refractive index": {"bar": "missed, with an error in a change of 4.1% among films, against a bar of 3.5% and 19% for predicting no change", "least_change_taken_as_resolved": "7%"}, "dielectric constant κ": {"bar": "missed, with an error in a change of 37% (45% among films), against a bar of 15% and 90% for predicting no change", "least_change_taken_as_resolved": "57%"}, "Tauc gap": {"bar": "missed, with an error in a change of 23%, against a bar of 9% and 39% for predicting no change", "least_change_taken_as_resolved": "26%"}, "mean bond length": {"bar": "missed, with an error in a change of 2.7% among films, against a bar of 2% and 22% for predicting no change", "least_change_taken_as_resolved": "4%"}, "mean coordination number": {"bar": "missed, with an error in a change of 13% (15% among films), against a bar of 10% and 69% for predicting no change", "least_change_taken_as_resolved": "17%"}}}, "atoms_in_the_cell": {"Al": 2, "O": 67, "Ta": 8, "Ti": 20, "Zr": 2}, "density_g_per_cm3": 5.245, "youngs_modulus_gpa": 128.831, "mean_coordination": 5.625, "mean_bond_length_angstrom": 1.954, "formation_energy_ev_per_atom": -3.239, "static_dielectric_constant": 23.011, "refractive_index": 2.29, "tauc_gap_ev": 4.255, "bulk_modulus_gpa": 119.579, "shear_modulus_gpa": 48.783, "electronic_dielectric_constant": 4.975, "hse06_gap_between_levels_at_gamma_ev": 4.195, "failures": [], "structure_from_the_learned_potential": {"cubic_cell_side_angstrom": 10.576, "positions_angstrom": {"Al": [[0.976, 5.894, 0.24], [1.435, 9.202, 3.952]], "O": [[2.547, 8.311, 2.894], [5.097, 1.34, 6.772], [5.862, 2.997, 5.182], [4.055, 4.037, 6.564], [8.751, 6.15, 8.275], [5.1, 1.939, 1.674], [6.471, 5.503, 2.823], [4.135, 10.002, 1.239], [6.57, 9.106, 1.916], [2.215, 3.294, 8.647], [1.035, 6.13, 9.06], [2.411, 9.264, 5.495], [6.67, 0.451, 0.419], [7.77, 10.214, 7.654], [0.749, 7.087, 6.801], [1.804, 9.277, 8.243], [5.102, 9.813, 8.629], [7.86, 3.745, 3.569], [8.016, 2.207, 7.077], [0.015, 7.12, 0.966], [0.85, 4.156, 0.278], [9.175, 10.374, 9.977], [0.819, 4.498, 6.312], [2.17, 2.238, 1.805], [7.899, 7.746, 3.696], [8.764, 5.034, 10.518], [4.661, 7.17, 1.46], [6.124, 5.945, 5.581], [9.206, 9.271, 1.553], [1.468, 0.375, 3.753], [6.69, 3.686, 1.226], [3.237, 7.746, 9.981], [2.477, 6.118, 1.182], [4.758, 7.344, 3.901], [8.076, 2.38, 9.938], [0.119, 1.182, 7.38], [3.284, 1.265, 9.95], [6.276, 6.96, 7.975], [6.6, 4.557, 7.559], [3.715, 7.089, 6.424], [7.848, 6.849, 1.268], [8.082, 10.205, 5.019], [3.833, 5.809, 8.614], [1.993, 2.517, 5.516], [10.192, 3.707, 8.355], [6.007, 5.693, 10.245], [0.426, 1.758, 10.332], [0.33, 3.361, 3.682], [9.426, 1.766, 4.988], [3.811, 2.229, 3.903], [7.377, 8.322, 9.665], [4.802, 10.106, 3.901], [3.756, 4.092, 0.198], [1.45, 9.597, 0.705], [9.234, 3.265, 1.603], [5.555, 9.022, 6.186], [1.674, 5.863, 3.954], [10.447, 8.363, 3.791], [8.028, 7.913, 6.447], [10.004, 0.963, 2.234], [4.065, 4.755, 3.088], [9.58, 5.677, 2.985], [10.298, 9.699, 6.129], [5.566, 2.281, 8.967], [9.243, 5.547, 5.782], [2.725, 1.06, 7.262], [7.181, 1.252, 3.022]], "Ta": [[4.162, 5.964, 10.49], [5.578, 0.144, 2.324], [8.844, 2.132, 3.258], [1.139, 2.843, 7.265], [9.648, 3.335, 10.196], [8.931, 0.592, 6.5], [10.511, 0.091, 0.664], [2.393, 2.784, 0.042]], "Ti": [[1.883, 2.076, 3.609], [6.385, 2.832, 7.067], [9.494, 7.505, 2.28], [8.887, 8.638, 5.015], [7.566, 6.444, 9.728], [4.323, 0.832, 8.461], [6.51, 8.862, 7.753], [8.105, 4.867, 1.912], [0.147, 5.001, 4.393], [7.782, 9.539, 0.37], [1.443, 10.249, 6.871], [3.942, 2.403, 5.734], [3.04, 8.657, 1.081], [10.435, 5.725, 7.482], [4.897, 5.67, 6.917], [3.203, 6.281, 2.984], [7.636, 6.069, 6.585], [6.351, 2.262, 0.077], [4.263, 8.678, 5.076], [6.312, 7.278, 2.728]], "Zr": [[2.397, 7.326, 8.012], [5.656, 3.451, 3.166]]}}, "structure_relaxed_by_dft": {"cubic_cell_side_angstrom": 10.554, "positions_angstrom": {"Al": [[0.979, 5.895, 0.235], [1.447, 9.156, 3.953]], "O": [[2.563, 8.286, 2.892], [5.079, 1.31, 6.745], [5.84, 2.985, 5.171], [4.038, 4.005, 6.557], [8.731, 6.133, 8.247], [5.088, 1.933, 1.667], [6.473, 5.499, 2.811], [4.15, 9.978, 1.217], [6.569, 9.088, 1.925], [2.214, 3.301, 8.628], [1.031, 6.132, 9.037], [2.402, 9.216, 5.506], [6.65, 0.456, 0.405], [7.75, 10.206, 7.671], [0.768, 7.065, 6.767], [1.782, 9.268, 8.238], [5.074, 9.781, 8.617], [7.839, 3.735, 3.575], [7.987, 2.221, 7.033], [0.02, 7.109, 0.973], [0.855, 4.159, 0.28], [9.163, 10.362, 9.95], [0.786, 4.479, 6.276], [2.152, 2.221, 1.803], [7.886, 7.733, 3.703], [8.75, 5.04, 10.499], [4.659, 7.17, 1.454], [6.107, 5.946, 5.56], [9.188, 9.276, 1.56], [1.475, 0.346, 3.775], [6.685, 3.673, 1.228], [3.26, 7.726, 9.944], [2.481, 6.121, 1.173], [4.75, 7.304, 3.897], [8.05, 2.381, 9.903], [0.11, 1.174, 7.392], [3.249, 1.245, 9.917], [6.258, 6.943, 7.961], [6.556, 4.552, 7.532], [3.726, 7.078, 6.411], [7.84, 6.853, 1.264], [8.054, 10.168, 5.039], [3.813, 5.771, 8.584], [1.979, 2.526, 5.491], [10.175, 3.718, 8.334], [6.011, 5.669, 10.224], [0.422, 1.765, 10.301], [0.314, 3.364, 3.669], [9.448, 1.742, 4.99], [3.787, 2.203, 3.884], [7.378, 8.313, 9.632], [4.766, 10.078, 3.9], [3.761, 4.08, 0.202], [1.464, 9.573, 0.707], [9.222, 3.261, 1.596], [5.556, 9.009, 6.167], [1.665, 5.861, 3.948], [10.44, 8.326, 3.79], [8.0, 7.915, 6.463], [10.025, 0.98, 2.237], [4.063, 4.741, 3.077], [9.542, 5.67, 2.968], [10.277, 9.668, 6.13], [5.544, 2.268, 8.93], [9.222, 5.587, 5.743], [2.707, 1.075, 7.225], [7.191, 1.223, 3.018]], "Ta": [[4.167, 5.954, 10.46], [5.569, 0.144, 2.337], [8.845, 2.139, 3.264], [1.132, 2.83, 7.249], [9.625, 3.325, 10.18], [8.906, 0.599, 6.501], [10.504, 0.087, 0.67], [2.38, 2.784, 0.041]], "Ti": [[1.859, 2.053, 3.601], [6.342, 2.817, 7.051], [9.472, 7.51, 2.279], [8.88, 8.61, 5.027], [7.556, 6.437, 9.702], [4.301, 0.825, 8.446], [6.496, 8.851, 7.747], [8.089, 4.871, 1.901], [0.131, 5.003, 4.383], [7.77, 9.543, 0.354], [1.429, 10.23, 6.853], [3.92, 2.374, 5.716], [3.055, 8.635, 1.071], [10.414, 5.706, 7.462], [4.884, 5.627, 6.918], [3.192, 6.265, 2.98], [7.606, 6.07, 6.557], [6.321, 2.268, 0.078], [4.252, 8.635, 5.085], [6.293, 7.279, 2.729]], "Zr": [[2.393, 7.328, 7.988], [5.648, 3.449, 3.162]]}}, "run_times": ["melt and quench on the learned potential PET-MAD-S 1.6 (with VASP's single points, to correct its pressure), 6 runs (96 to 100 atoms): 7,354 to 8,435 s each on 4 vCPUs (AMD EPYC).", "r²SCAN+rVV10 relaxation in VASP, 6 runs (96 to 100 atoms): 483 to 4,111 s each on 16 vCPUs (AMD EPYC, Intel Xeon).", "r²SCAN response to a field in VASP, 4 runs (99 to 100 atoms): 1,013 to 2,225 s each on 16 vCPUs (AMD EPYC, Intel Xeon).", "r²SCAN+rVV10 force constants in VASP, 4 runs (99 to 100 atoms): 497 to 1,545 s each on 16 vCPUs (AMD EPYC, Intel Xeon).", "r²SCAN+rVV10 elastic constants in VASP, 5 runs (99 to 100 atoms): 809 to 2,071 s each on 16 vCPUs (AMD EPYC, Intel Xeon).", "HSE06 levels in VASP, 4 runs (99 to 100 atoms): 225 to 465 s each on 16 vCPUs (AMD EPYC, Intel Xeon).", "r²SCAN optical spectrum in VASP, 4 runs (99 to 100 atoms): 757 to 1,057 s each on 16 vCPUs (AMD EPYC).", "r²SCAN+rVV10 elastic constants in VASP, with no result: 1,020 s on 16 vCPUs (Intel Xeon)."]}